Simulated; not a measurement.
{"formula": "HfZr3O8", "space_group": "I-42m", "property": "point defect", "of": {"defect": "Nb on Zr's site", "site": ["Zr", "4d", 0, 0.5, 0.25]}, "method": {"name": "DD-RSH-CAM supercell at one k-point, with the atoms relaxed from where r²SCAN left them after a search in PBEsol, and corrected for its size, with r²SCAN's changes of energy in a larger supercell of 144 atoms", "program": "VASP 6.6.1, with our DFT code for the band gap and the permittivities, and pydefect 0.10.1 for the correction", "known_error": "Seventeen donors' levels were 0.19 eV from measured ones on average, but the six deeper than 0.1 eV were 0.4 off and the worst 1.7; those tests had no larger supercell and no relaxation in the hybrid."}, "notes": ["Where Nb has a partly filled d or f shell, its levels are less sure, since its starting structures and spins are r²SCAN's, and a hybrid too can misplace such a shell.", "Each charge's spin was chosen in PBEsol, at a k-point that splits degenerate levels, so a higher one may be the true one. Only the nearest neighbours are listed, so longer bonds may be left out. An element's sites are numbered in the order in which the structure lists them.", "The remaining notes are on the crystal's structure and ground state.", "The gap in r²SCAN is typically 20 to 30% too narrow, by our tests."], "values": {"host_band_gap_eV": 6.82, "stable_charges": [1, 0, -1], "transition_levels": [{"charges": "+1/0", "above_valence_band_eV": 4.36, "below_conduction_band_eV": 2.46}, {"charges": "0/-1", "above_valence_band_eV": 4.89, "below_conduction_band_eV": 1.93}], "capture_of_a_carrier": {"charge_before": 0, "captures": "hole", "zero_phonon_line_eV": 4.36, "relaxation_energy_eV": 1.19, "mean_phonon_energy_meV": 72, "huang_rhys_factor": 16.5, "classical_barrier_to_nonradiative_capture_eV": 2.1, "emission_peak_if_radiative_eV": 3.17, "emission_width_at_300_K_eV": 0.74}}, "structure": {"cell": {"a": 5.084, "c": 10.444}, "sites": [["Hf", "2a", 0, 0, 0], ["Zr", "2b", 0, 0, 0.5], ["Zr", "4d", 0, 0.5, 0.25], ["O", "8i", 0.2487, 0.2487, 0.098], ["O", "8i", 0.2501, 0.2501, 0.8487]], "relaxed_in": "r²SCAN", "starting_structure": "an ordered model of a disordered alloy, made by putting other elements into a structure from the Materials Project or the Crystallography Open Database and relaxing it with the learned potential PET-OMat"}, "ground_state": {"method": "r²SCAN", "program": "our DFT code", "energy_above_hull_meV_per_atom": 32, "magnetic_order": "none"}, "notes_on_the_results": {"notes": ["Charges from +1 to −1 were calculated, in a supercell of 60 atoms whose images lie 9.6 Å apart. There, at one mean-value k-point, away from Γ, VASP relaxed 22 defect structures with PBEsol, and then, with r²SCAN, the best at each charge that the defect held. A relaxation stops, often at its first step in the second functional, once it is predicted to gain under 4 meV more in the first or 8 meV in the second, and that gain is counted. One that runs out of steps may have up to 50 meV left. The size correction (after Kumagai and Oba) uses a static permittivity of 18 to 86 by axis. Each of two sites of Zr had its own search through the charges. The numbers here are for the site Zr2, on which the defect costs least in r²SCAN, to within 0.05 eV, at a charge of 0.", "VASP then relaxed the perfect cell and three of the defect's structures in DD-RSH-CAM, on the same lattice. The perfect cell's atoms moved by up to 0.03 Å, which gained 0.04 eV, and the defect's structures were given the same moves beforehand. The valence-band top is the perfect cell's highest level, moved by r²SCAN's step from its k-point to the true top. The gap of 6.82 eV is DD-RSH-CAM's by our DFT code on r²SCAN's structure, plus the 0.05 eV by which relaxing widened it at the cell's k-point. These values leave out spin–orbit coupling, which hardly changes the ground state's gap. DD-RSH-CAM's share of exact exchange falls from 100% at short range to 20% at long range, which is the inverse of the crystal's electronic permittivity, and is half way between at 0.3 Å. Where a band edge is made of d levels whose shell isn't full, DD-RSH-CAM's gap can be far too wide: by 1 to 3 eV in the monoxides from MnO to NiO (Liu et al., 2020, J. Phys.: Condens. Matter 32, 015502). In our tests it is 0.7 eV too wide in TiO₂, whose shell is empty, and in LiCoO₂, whose cobalt has no moment, it is 6.5 eV where HSE06 gives 4.2.", "With r²SCAN, VASP also relaxed the states that are stable or nearly so in a larger supercell, of 144 atoms whose images lie 12.0 Å apart, and corrected them likewise. That changed their energies by +0.02 eV at +1, −0.01 eV at 0 and +0.04 eV at −1. DD-RSH-CAM wasn't run in that cell, and its energies at those charges are given the same changes.", "As the Fermi level rises through the gap, the defect's charge goes from +1 to 0, then −1. (+1/0) lies 4.36 eV above the valence-band top and 2.46 eV below the conduction-band bottom. (0/−1) lies 4.89 eV above the valence-band top and 1.93 eV below the conduction-band bottom.", "Counting from the valence-band top, the study from r²SCAN's energies, in HSE06's gap of 5.8 eV, has (+1/0) at 4.06 eV; (0/−1) at 4.49 eV. That puts (+1/0) 1.77 eV and (0/−1) 1.34 eV below HSE06's conduction-band bottom.", "At a charge of +1, it has 8 O at 1.93 to 2.47 Å, where Zr had 8 O at 2.06 to 2.41 Å. At a charge of 0, with one unpaired electron and 95% of the atoms' spin on one Nb, it has 8 O at 2.02 to 2.45 Å, where Zr had 8 O at 2.06 to 2.41 Å. At a charge of −1, with two unpaired electrons and 95% of the atoms' spin on one Nb, it has 8 O at 2.15 to 2.43 Å, where Zr had 8 O at 2.06 to 2.41 Å.", "The defect's own relaxation in DD-RSH-CAM gained 0.01 eV at +1, 0.01 eV at 0 and 0.01 eV at −1.", "At a charge of 0 the defect can capture a hole from the valence-band top, which frees 4.36 eV. The atoms then move, by 2.5 amu^½ Å in mass-weighted distance, and give 1.19 eV to phonons, so the emission peaks at 3.17 eV. Of that relaxation, 0.45 eV is the correction for the cell's size, mostly for the ions' polarisation beyond it. The motion and its forces are only those within the cell. By the forces that set off that motion, the phonons' mean energy is 72 meV, and so the Huang–Rhys factor is 16. That makes the band 0.69 eV wide at half its height in the cold, and 0.74 eV at 300 K. The two states' parabolas cross 2.1 eV up, which is the classical barrier to capture without light. Any error in DD-RSH-CAM's gap passes into these energies. Stiff modes rule the phonons' mean energy, so the Huang–Rhys factor is a lower bound. This hybrid's light wasn't checked against measurement.", "The levels on the other site are only for information, and are from r²SCAN's energies in the first supercell, counted from HSE06's valence-band top. On Zr1 it costs 0.08 eV more in mid-gap, and has (+1/0) at 4.05 eV; (0/−1) at 4.38 eV."]}, "run_times": {"this_property": ["Our DFT code, r²SCAN DFPT permittivity and Born charges with their ground state (12 atoms, 75 k-points, 75-point k-mesh for the density and further k-points of its own for the field's response): 12 s on 4 vCPUs (AMD EPYC).", "Our DFT code, RPA@r²SCAN dielectric matrix at one q-point with its ground state (12 atoms, 9 k-points, 1,212 empty bands, 150 eV screening cutoff): 22 s on 16 vCPUs (AMD EPYC).", "Our DFT code, DD-RSH-CAM single point (12 atoms, 75 k-points): 22 s on 16 vCPUs (AMD EPYC).", "Our DFT code, DD-RSH-CAM's screened stand-in single point with band energies (12 atoms, 75 k-points, bands at 7 k-points): 78 s on 16 vCPUs (AMD EPYC).", "Our DFT code, HSE06 single point with band energies (12 atoms, 75 k-points, bands at 7 k-points): 78 s on 16 vCPUs (AMD EPYC).", "Our DFT code, r²SCAN single point with band energies (12 atoms, 147 k-points, bands at 4 k-points): 10 s on 4 vCPUs (AMD EPYC).", "Our DFT code, r²SCAN DFPT Γ-point phonons, permittivity and Born charges with their ground state (12 atoms, 75 k-points, 75-point k-mesh for the density and further k-points of its own for the field's response): 21 s on 16 vCPUs (AMD EPYC).", "pydefect, finite-size charge corrections, 25 runs: 1 to 3 s each on 4 vCPUs (AMD EPYC), summing to 53 s.", "Its runs, timed or not, include those on the perfect crystal, and the semilocal search for the defect's structures."]}}